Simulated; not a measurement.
{"formula": "SnNb4Se8", "space_group": "C2/m", "property": "one free layer's structure and bands, and the energy to peel it off the crystal", "method": {"name": "r²SCAN+rVV10", "program": "dft", "known_error": "In our tests its exfoliation energies lay within the wide scatter of measurements for three crystals and 35% under the one measurement for a fourth, and of gapless layers only graphene has been compared, whose work function it put 0.3 eV too low."}, "notes": ["The layer's values leave out spin–orbit coupling.", "The shortest contact between the crystal's layers is Se–Se.", "The layer was relaxed with about 14 Å of vacuum between its images, keeping its symmetry, and wasn't tested for distortions or unstable vibrations. Its cell is converged to about 0.3% by its stress, with any steps made between relaxations in fixed cells.", "The space group and the ground state are the bulk crystal's, as are the sizes of the errors in the later notes, though their warnings about the method hold for the layer too."], "values": {"exfoliation_energy_meV_per_Å2": 26.7, "exfoliation_energy_meV_per_atom": 43, "layer_band_gap_eV": 0.0, "layer_states_at_fermi_level_per_eV_per_atom": 0.45, "layer_work_function_eV": 5.65, "layer_magnetic_order": "none", "layer_thickness_between_outermost_nuclei_Å": 10.91, "layer_strain_when_freed_percent": 0.0, "layer_spacing_in_the_crystal_Å": 13.84, "shortest_contact_between_layers_Å": 3.57}, "structure": {"free_layer": {"layer_group_in_its_standard_setting": "p2/m11", "cell": {"a": 3.503, "b": 6.035, "gamma": 90.0}, "columns": ["element", "x", "y", "height_Å"], "atoms": [["Sn", 0.0, 0.0, 0.0], ["Nb", 0.0, 0.0085, -3.79], ["Nb", 0.5, 0.4874, -3.79], ["Nb", 0.0, 0.9915, 3.79], ["Nb", 0.5, 0.5126, 3.79], ["Se", 0.0, 0.3317, -5.456], ["Se", 0.5, 0.8302, -5.394], ["Se", 0.5, 0.8268, -2.159], ["Se", 0.0, 0.3374, -2.088], ["Se", 0.0, 0.6626, 2.088], ["Se", 0.5, 0.1732, 2.159], ["Se", 0.5, 0.1698, 5.394], ["Se", 0.0, 0.6683, 5.456]], "relaxed_in": "r²SCAN+rVV10"}, "bulk_crystal": {"cell": {"a": 28.335, "b": 3.503, "c": 6.035, "beta": 102.27}, "sites": [["Sn", "2a", 0, 0, 0], ["Nb", "4i", 0.137, 0, 0.1265], ["Nb", "4i", 0.3631, 0, 0.3518], ["Se", "4i", 0.0752, 0, 0.7363], ["Se", "4i", 0.1969, 0, 0.8632], ["Se", "4i", 0.3053, 0, 0.6369], ["Se", "4i", 0.4221, 0, 0.7505]], "relaxed_in": "r²SCAN+rVV10", "starting_structure": "a calculated one, made by putting other elements into a structure from the Materials Project or the Crystallography Open Database and relaxing it with the learned potential PET-OMat"}}, "ground_state": {"method": "r²SCAN+rVV10", "program": "dft", "energy_above_hull_meV_per_atom": 24, "magnetic_order": "none"}, "run_times": {"this_property": ["r²SCAN+rVV10 single point, 13 runs (13 atoms): from 13 s (144 k-points, cell with vacuum) to 80 s (720 k-points) on 16 vCPUs (AMD EPYC), summing to 9.4 min.", "r²SCAN+rVV10 relaxation in a fixed cell, 3 runs (13 atoms, 144 k-points, cell with vacuum): from 21 s to 23 s (both of those: 5 steps) on 16 vCPUs (AMD EPYC), summing to 66 s.", "r²SCAN+rVV10 single point with band energies (13 atoms, 144 k-points, bands at 129 k-points, cell with vacuum): 33 s on 16 vCPUs (AMD EPYC).", "Together these used 2.9 vCPU-hours."]}}